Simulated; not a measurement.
{"formula": "AlMoO3", "space_group": "P2_1/m", "property": "phonon spectrum", "method": {"name": "harmonic phonons by finite displacements in r²SCAN+U", "program": "Our DFT code for the forces and phonopy 4.13 for the interpolation, with our own scripts for the force constants and sums", "known_error": "In our tests of r²SCAN on magnetic insulators, mostly with a U, the highest optical frequency at Γ, without any longitudinal shift, was typically 1% from the measured one and at worst 35% (17 crystals), and the entropy, which lacks the spins' part, up to 22% too low (4)."}, "notes": ["The force constants are from frozen waves at 10 distinct wavevectors, on a superlattice that is at least 12 Å across.", "The LO–TO splitting is from Born charges and ε∞ found by perturbation theory in our DFT code with PBEsol+U, on the crystal as relaxed in PBEsol+U, with a U of 4.38 eV on Mo, so the longitudinal modes and the highest frequency are less sure than the rest.", "The optical frequencies at Γ are without the shift of the longitudinal modes.", "The sums over the modes are given whether or not the crystal survives to each temperature, and leave out anharmonicity, thermal expansion and the spins' part.", "An instability between the calculated wavevectors could be missed, as could a weak one to a uniform strain.", "The Debye temperature is that of a Debye spectrum with the same mean frequency, and can lie far from the usual one, which rests on the sound waves.", "The dispersion's lines are in the reciprocal axes of the conventional cell, and run from Γ up to the wave that doubles the primitive cell. A point with * is interpolated, which is least sure for the lowest branches, and can make a real mode imaginary. At ζ = 0 the longitudinal modes have their shift for that direction.", "Wavevectors q are in the reciprocal axes of the conventional cell.", "The remaining notes are on the crystal's structure and ground state.", "In r²SCAN+U, our DFT code puts Mo₂O₃, of which our lists have no measured sample, 0.2 eV per Mo below a mixture of Mo and MoO₂, with the metal at its fitted energy. VASP, whose U acts on other orbitals, puts it 0.1 eV above. So the energy of a reaction in which trivalent Mo changes its valence is unsure by a few tenths of an eV per Mo, which can bear on the energy above the hull.", "The gap in r²SCAN+U may be too narrow, but a U on Mo or W can also open a gap in a crystal that is really a metal.", "r²SCAN+U can choose the wrong magnetic order, or give one to a crystal that really has none."], "caution": "The crystal's structure or ground state is in some doubt; see the notes after the results.", "values": {"has_imaginary_modes": false, "highest_frequency_cm-1": 905, "optical_frequencies_at_gamma_cm-1": [99, 125, 181, 241, 260, 273, 281, 335, 335, 356, 386, 442, 446, 447, 460, 465, 472, 486, 508, 565, 609, 629, 669, 680, 694, 796, 828], "highest_longitudinal_frequency_at_gamma_cm-1": 904, "frequencies_at_zone_boundary_cm-1": {"q = (0, 0, 1/2)": [58, 66, 81, 103, 131, 183, 232, 242, 272, 290, 338, 340, 344, 388, 446, 447, 455, 463, 467, 469, 497, 549, 609, 633, 661, 677, 694, 706, 825, 829], "q = (1/2, 0, 1/2)": [73, 88, 112, 133, 160, 212, 218, 240, 248, 268, 329, 333, 348, 372, 427, 428, 433, 467, 481, 484, 495, 497, 609, 609, 652, 666, 694, 697, 823, 898], "q = (1/2, 0, 0)": [113, 114, 114, 115, 188, 203, 209, 236, 244, 273, 325, 327, 334, 385, 428, 429, 433, 450, 480, 485, 546, 549, 559, 609, 633, 673, 694, 697, 858, 890], "q = (1/2, 1/2, 1/2)": [146, 146, 183, 183, 235, 235, 250, 250, 302, 302, 364, 364, 405, 405, 444, 444, 450, 450, 491, 491, 542, 542, 570, 570, 596, 596, 735, 735, 790, 790], "q = (1/2, 1/2, 0)": [151, 151, 176, 176, 237, 237, 255, 255, 296, 296, 362, 362, 405, 405, 440, 440, 444, 444, 488, 488, 521, 521, 549, 549, 650, 650, 730, 730, 790, 790], "q = (0, 1/2, 1/2)": [155, 155, 186, 186, 229, 229, 277, 277, 304, 304, 363, 363, 392, 392, 415, 415, 442, 442, 467, 467, 510, 510, 579, 579, 658, 658, 736, 736, 791, 791], "q = (0, 1/2, 0)": [160, 160, 193, 193, 224, 224, 284, 284, 297, 297, 370, 370, 389, 389, 403, 403, 458, 458, 482, 482, 519, 519, 587, 587, 623, 623, 739, 739, 791, 791]}, "dispersion_cm-1": {"(ζ, 0, 0)": {"ζ = 0": [0, 0, 0, 99, 125, 181, 241, 260, 273, 284, 335, 335, 363, 386, 442, 446, 447, 465, 472, 472, 508, 527, 608, 609, 629, 669, 690, 694, 828, 892], "ζ = 1/4*": [57, 64, 113, 126, 138, 172, 229, 248, 260, 295, 331, 335, 340, 386, 433, 434, 439, 459, 474, 479, 523, 541, 587, 610, 634, 666, 694, 695, 842, 893], "ζ = 1/2": [113, 114, 114, 115, 188, 203, 209, 236, 244, 273, 325, 327, 334, 385, 428, 429, 433, 450, 480, 485, 546, 549, 559, 609, 633, 673, 694, 697, 858, 890]}, "(0, ζ, 0)": {"ζ = 0": [0, 0, 0, 99, 125, 181, 241, 260, 273, 281, 335, 335, 356, 386, 442, 447, 460, 460, 472, 486, 508, 539, 565, 629, 669, 680, 694, 736, 796, 828], "ζ = 1/4*": [97, 111, 142, 175, 193, 196, 257, 261, 281, 294, 345, 360, 392, 406, 410, 428, 450, 457, 485, 495, 502, 535, 550, 612, 629, 647, 734, 742, 787, 816], "ζ = 1/2": [160, 160, 193, 193, 224, 224, 284, 284, 297, 297, 370, 370, 389, 389, 403, 403, 458, 458, 482, 482, 519, 519, 587, 587, 623, 623, 739, 739, 791, 791]}, "(0, 0, ζ)": {"ζ = 0": [0, 0, 0, 99, 125, 181, 241, 262, 273, 285, 335, 335, 362, 386, 442, 446, 447, 461, 465, 472, 508, 565, 609, 629, 668, 669, 690, 694, 822, 828], "ζ = 1/4*": [36, 40, 75, 102, 117, 184, 236, 250, 273, 288, 337, 339, 351, 387, 446, 447, 447, 463, 466, 471, 502, 557, 609, 631, 664, 672, 694, 699, 823, 829], "ζ = 1/2": [58, 66, 81, 103, 131, 183, 232, 242, 272, 290, 338, 340, 344, 388, 446, 447, 455, 463, 467, 469, 497, 549, 609, 633, 661, 677, 694, 706, 825, 829]}}, "density_of_states": {"bin_width_cm-1": 50, "percent_of_modes": [0, 2, 7, 8, 7, 9, 5, 7, 10, 12, 7, 5, 5, 4, 6, 2, 3, 1, 0]}, "mean_frequency_cm-1": 426, "mean_frequency_by_element_cm-1": {"Al": 444, "Mo": 221, "O": 488}, "debye_temperature_of_the_mean_frequency_K": 817, "widest_gap_cm-1": 38, "branch_groups": [{"branches": 10, "range_cm-1": [0, 307], "kinetic_energy_percent": {"Mo": 50, "O": 35, "Al": 15}}, {"branches": 18, "range_cm-1": [320, 748], "kinetic_energy_percent": {"O": 72, "Al": 22}}, {"branches": 2, "range_cm-1": [786, 905], "kinetic_energy_percent": {"O": 74, "Al": 26}}], "zero_point_energy_meV_per_atom": 79.2, "vibrational_free_energy_meV_per_atom": {"50 K": 79, "100 K": 78, "200 K": 72, "298 K": 60, "600 K": -11, "1000 K": -158}, "vibrational_entropy_J_per_K_mol_atoms": {"50 K": 0.6, "100 K": 2.8, "200 K": 8.9, "298 K": 15.0, "600 K": 29.2, "1000 K": 41.2}, "isochoric_heat_capacity_J_per_K_mol_atoms": {"50 K": 1.5, "100 K": 5.3, "200 K": 12.8, "298 K": 17.5, "600 K": 22.5, "1000 K": 24.0}, "isochoric_specific_heat_at_298_K_J_per_g_K": 0.511, "mean_on_site_force_constant_N_per_m": {"Al": 366, "Mo": 355, "O": 257}, "rms_displacement_along_one_axis_at_298_K_Å": {"Al": 0.063, "Mo": 0.06, "O": 0.074}, "rms_displacement_along_one_axis_at_0_K_Å": {"Al": 0.042, "Mo": 0.032, "O": 0.052}, "rms_displacement_by_axis_at_298_K_Å": {"Al": {"a": 0.061, "b": 0.061, "c": 0.066}, "Mo": {"a": 0.061, "b": 0.055, "c": 0.066}, "O": {"a": 0.073, "b": 0.07, "c": 0.077}}}, "structure": {"cell": {"a": 5.122, "b": 3.305, "c": 7.214, "beta": 102.64}, "sites": [["Al", "2e", -0.0018, 0.25, 0.1674], ["Mo", "2e", 0.5034, 0.25, 0.6748], ["O", "2e", 0.261, 0.25, 0.391], ["O", "2e", 0.6933, 0.25, 0.2356], ["O", "2e", 0.8741, 0.25, 0.891]], "relaxed_in": "r²SCAN+U (U = 2.7 eV on Mo)", "starting_structure": "a calculated one from the Alexandria database"}, "ground_state": {"method": "r²SCAN+U", "program": "our DFT code", "energy_above_hull_meV_per_atom": 89, "magnetic_order": "antiferromagnetic"}, "notes_on_the_results": {"notes": ["The zone's boundary is listed only where a wave doubles the cell. The softest mode there has 53% of its kinetic energy on Mo, 29% on O and 18% on Al, and moves the atoms mostly along a.", "The forces are those of its calculated antiferromagnetic order at 0 K.", "The remaining notes are on the crystal's structure and ground state.", "A U works against bonds between atoms of Mo or W, and favours moments in their place. In this crystal, atoms of Mo or W have moments, and their polyhedra share edges or faces. Not all such neighbours really bond. But if these do, their moments, their couplings and the gap may be false, and a form with shorter bonds may be more stable. An oxide may also seem much more stable than it is: of 36 with such moments, the U lowered the energy above the hull in 28, and by over 100 meV per atom in 11."]}, "run_times": {"this_property": ["Our DFT code, r²SCAN+U single point, 113 runs (spin-polarised): from 9 s (20 atoms, 96 k-points) to 2.1 min (80 atoms, 24 k-points) on 16 vCPUs, summing to 61 min.", "Our DFT code, PBEsol+U single point (20 atoms, 48 k-points, spin-polarised): 11 s on 4 vCPUs (AMD EPYC).", "Our DFT code, PBEsol+U single point (20 atoms, 168 k-points, spin-polarised): 12 s on 16 vCPUs (AMD EPYC).", "Our DFT code, PBEsol+U relaxation (20 atoms, 48 k-points, spin-polarised, 6 steps): 9 s on 16 vCPUs (AMD EPYC).", "Our DFT code, PBEsol+U single point with band energies, 2 runs (20 atoms, 168 k-points, spin-polarised): 12 s (bands at 20 k-points) and 23 s (bands at 102 k-points) on 16 vCPUs (AMD EPYC).", "Our DFT code, PBEsol+U DFPT permittivity and Born charges with their ground state (20 atoms, 48 k-points, 192-point k-mesh for the field's response in a reduced basis, spin-polarised): 2.5 min on 16 vCPUs (AMD EPYC).", "phonopy, phonon spectrum and thermal properties from given force constants (10 atoms): 3 s on 4 vCPUs (Intel Xeon).", "phonopy, phonon density of states from given force constants (10 atoms): 3 s on 4 vCPUs (AMD EPYC).", "phonopy, phonon dispersion from given force constants (10 atoms): 2 s on 4 vCPUs (AMD EPYC).", "Together these used 17 vCPU-hours."]}}